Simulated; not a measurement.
{"formula": "Al2Te3", "space_group": "Cc", "property": "dielectric response", "method": {"name": "r²SCAN perturbation theory for the field, and r²SCAN+rVV10 finite displacements for the vibrations, at 0 K", "program": "dft", "known_error": "In our tests against measurements, in r²SCAN, electronic permittivities of main-group and closed-shell compounds were typically 4% too high (65 crystals), and static ones under 20 were 4% off (85, mostly measured at room temperature)."}, "notes": ["The indices and the reflectance, at normal incidence, hold well below the gap and above the vibrations, and the polarisability is by Clausius and Mossotti's relation. A single permittivity is a mean over directions, and the single index and the reflectance follow from the mean electronic permittivity. The principal indices are listed lowest first, and the birefringence is their spread.", "Tensors have x along a and y in the plane of a and b, and a Born tensor is that of the atom at its site's listed position, with a row for each direction of the field. An element's sites are numbered in the structure's order.", "The listed frequencies are harmonic, at Γ and transverse, with each degenerate set given once. Stability away from Γ wasn't calculated.", "The static permittivity is for a cell that keeps its shape, so it leaves out any part from a piezoelectric strain.", "The values leave out spin–orbit coupling.", "The remaining notes are on the crystal's structure and ground state.", "The gap in r²SCAN+rVV10 is typically 20 to 30% too narrow, by our tests.", "With spin–orbit coupling a gap in r²SCAN+rVV10 is usually too narrow, so it needn't be nearer the real one than the gap without."], "values": {"static_permittivity": 9.65, "electronic_permittivity": 7.29, "ionic_permittivity": 2.36, "refractive_index": 2.7, "principal_refractive_indices": [2.681, 2.685, 2.733], "birefringence": 0.052, "reflectance_below_the_gap": 0.211, "electronic_polarisability_Å3_per_formula_unit": 25.6, "static_permittivity_tensor": [[9.32, 0, -0.48], [0, 9.29, 0], [-0.48, 0, 10.4]], "electronic_permittivity_tensor": [[7.26, 0, -0.1], [0, 7.19, 0], [-0.1, 0, 7.42]], "born_charges_e": [{"site": "Al1", "mean": 2.42, "tensor": [[2.59, 0.42, -0.12], [-0.64, 2.29, -0.06], [-0.22, -0.06, 2.39]]}, {"site": "Al2", "mean": 2.4, "tensor": [[2.35, 0.52, 0.06], [-0.43, 2.42, -0.33], [0.14, 0.29, 2.43]]}, {"site": "Te1", "mean": -1.61, "tensor": [[-2.14, -0.46, -0.07], [-0.49, -1.54, 0.03], [-0.11, -0.07, -1.15]]}, {"site": "Te2", "mean": -1.57, "tensor": [[-1.9, -0.56, -0.26], [-0.44, -1.12, 0.43], [-0.26, 0.44, -1.69]]}, {"site": "Te3", "mean": -1.64, "tensor": [[-0.89, -0.12, 0.38], [-0.01, -2.05, 0.11], [0.45, -0.06, -1.97]]}], "infrared_active_frequencies_cm-1": [46, 47, 53, 65, 73, 75, 83, 85, 99, 100, 100, 115, 139, 142, 142, 258, 263, 265, 275, 275, 295, 307, 313, 327, 332, 352, 361], "permittivity_that_each_adds": [0.01, 0.16, 0.06, 0.14, 0.03, 0.0, 0.02, 0.01, 0.0, 0.01, 0.02, 0.01, 0.01, 0.0, 0.0, 0.3, 0.0, 0.47, 0.26, 0.16, 0.16, 0.04, 0.03, 0.14, 0.25, 0.01, 0.08], "other_optical_frequencies_cm-1": [], "highest_polar_longitudinal_frequency_cm-1": 371}, "structure": {"cell": {"a": 7.265, "b": 12.728, "c": 7.241, "beta": 108.63}, "sites": [["Al", "4a", 0, 0.0856, 0], ["Al", "4a", 0.0299, 0.2511, 0.5024], ["Te", "4a", 0.1306, 0.4175, 0.3615], ["Te", "4a", 0.1416, 0.2595, 0.89], ["Te", "4a", 0.1654, 0.0783, 0.3856]], "relaxed_in": "r²SCAN+rVV10", "starting_structure": "a calculated one from the Alexandria database"}, "ground_state": {"method": "r²SCAN+rVV10", "program": "dft", "energy_above_hull_meV_per_atom": 0, "magnetic_order": "none"}, "notes_on_the_results": {"notes": ["Of the 2.36 that the ions add to the mean permittivity, 0.47 comes from the vibration at 265 cm⁻¹ (kinetic energy 83% Al and 17% Te), 0.30 from that at 258 cm⁻¹ (83% Al and 17% Te) and 0.26 from that at 275 cm⁻¹ (85% Al and 15% Te). The lowest vibration that adds 0.1 or more is at 47 cm⁻¹ (91% Te), and adds 0.16. The polar vibrations' mean frequency, weighted by what each adds and taken over inverse squares, is 120 cm⁻¹.", "The lowest optical vibration's kinetic energy is 90% Te and 10% Al, and the highest one's 91% Al."]}, "run_times": {"this_property": ["r²SCAN+rVV10 finite-difference Γ-point phonons with their ground state (10 atoms, 60 k-points): 3.0 min on 16 vCPUs (Intel Xeon).", "r²SCAN DFPT permittivity and Born charges with their ground state (10 atoms, 60 k-points, further k-points of its own for the field's response): 84 s on 16 vCPUs (Intel Xeon).", "Together these used 70 vCPU-minutes."]}}